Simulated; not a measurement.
{"series": "Capture at the levels of O_N–v_N in wurtzite GaN", "what_changes": "the charge", "about": "These values are gathered from the members' own records, and the series may have further members that aren't given here. A pair of members is compared in the methods that have both. The methods disagree on it if two put it in opposite orders, each by more than any stated margin, and it's otherwise too close to tell if one is within that margin. Signs are counted likewise. A percentage is null where the mean size is within the margin. Agreement between methods doesn't show that they're right.", "quantities": [{"quantity": "the level above the valence band, in eV", "methods_and_checks": ["DFT, in supercells of 120 to 224 sites, with the screened hybrid HSE06, r²SCAN with 1/ε∞ of exact exchange (DD-r²SCAN), the middle-range hybrid HISS and plain r²SCAN. Each has its own band edges and its own curves, along the line between the two charges' minima. A small v is a vacancy. HSE06's levels passed their lab check, missing 55 measured ones, mostly in Si, Ge and GaN, by 0.13 eV on average (10% of the gap), while HISS's and r²SCAN's failed it. HSE06's differences within a host missed by 0.14 eV, nearly their own mean size, its only three in oxides were about 0.4 eV too shallow, and no gate oxide or silicon nitride was checked."], "members": [{"member": "(+2/+1)", "note": "Its own record has further notes.", "HSE06": 2.45, "DD-r²SCAN": 2.64, "HISS": 2.95, "r²SCAN": 1.8}, {"member": "(+1/0)", "HSE06": 2.54, "DD-r²SCAN": 2.83, "HISS": 3.03, "r²SCAN": 1.97}], "agreement": {"margin": 0.03, "all methods": {"on_each_member's_sign": {"disagree": 0}, "on_each_pair's_order": {"disagree": 0}}, "DD-r²SCAN against HSE06": {"on_each_member's_sign": {"disagree": 0}, "on_each_pair's_order": {"disagree": 0}, "mean_difference": 0.24, "mean_absolute_difference_as_percent_of_the_mean_size": 9.6, "mean_absolute_difference_in_changes_between_members_as_percent_of_their_mean_size": 111.1}, "HISS against HSE06": {"on_each_member's_sign": {"disagree": 0}, "on_each_pair's_order": {"disagree": 0}, "mean_difference": 0.495, "mean_absolute_difference_as_percent_of_the_mean_size": 19.8, "mean_absolute_difference_in_changes_between_members_as_percent_of_their_mean_size": 11.1}, "r²SCAN against HSE06": {"on_each_member's_sign": {"disagree": 0}, "on_each_pair's_order": {"disagree": 0}, "mean_difference": -0.61, "mean_absolute_difference_as_percent_of_the_mean_size": 24.4, "mean_absolute_difference_in_changes_between_members_as_percent_of_their_mean_size": 88.9}}}, {"quantity": "the mean of the two charges' relaxation energies, in eV", "methods_and_checks": ["DFT, in supercells of 120 to 224 sites, with the screened hybrid HSE06, r²SCAN with 1/ε∞ of exact exchange (DD-r²SCAN), the middle-range hybrid HISS and plain r²SCAN. Each has its own band edges and its own curves, along the line between the two charges' minima. A small v is a vacancy. These missed their lab check: 20 in HSE06, mostly in GaN, were too large by 0.17 eV on average (53% of their mean), as an offset and not a factor, though changes within a host were good to 28%."], "members": [{"member": "(+2/+1)", "note": "Its own record has further notes.", "HSE06": 0.74, "DD-r²SCAN": 0.77, "HISS": 0.82, "r²SCAN": 0.69}, {"member": "(+1/0)", "HSE06": 0.75, "DD-r²SCAN": 0.78, "HISS": 0.85, "r²SCAN": 0.69}], "agreement": {"margin": 0.03, "all methods": {"on_each_member's_sign": {"disagree": 0}, "on_each_pair's_order": {"agree": 0, "disagree": 0}}, "DD-r²SCAN against HSE06": {"on_each_member's_sign": {"disagree": 0}, "on_each_pair's_order": {"agree": 0, "disagree": 0}, "mean_difference": 0.03, "mean_absolute_difference_as_percent_of_the_mean_size": 4.0, "mean_absolute_difference_in_changes_between_members_as_percent_of_their_mean_size": null}, "HISS against HSE06": {"on_each_member's_sign": {"disagree": 0}, "on_each_pair's_order": {"agree": 0, "disagree": 0}, "mean_difference": 0.09, "mean_absolute_difference_as_percent_of_the_mean_size": 12.1, "mean_absolute_difference_in_changes_between_members_as_percent_of_their_mean_size": null}, "r²SCAN against HSE06": {"on_each_member's_sign": {"disagree": 0}, "on_each_pair's_order": {"agree": 0, "disagree": 0}, "mean_difference": -0.055, "mean_absolute_difference_as_percent_of_the_mean_size": 7.4, "mean_absolute_difference_in_changes_between_members_as_percent_of_their_mean_size": null}}}, {"quantity": "the classical barrier to capturing an electron, in eV, where the level is in the gap and the curves give one under 2.5", "methods_and_checks": ["DFT, in supercells of 120 to 224 sites, with the screened hybrid HSE06, r²SCAN with 1/ε∞ of exact exchange (DD-r²SCAN), the middle-range hybrid HISS and plain r²SCAN. Each has its own band edges and its own curves, along the line between the two charges' minima. A small v is a vacancy. These missed their lab check: half of 16 in HSE06 were 0.12 to 2.3 eV where the measured activation energy is under 0.09, so a high one doesn't show that the real capture is slow."], "members": [{"member": "(+2/+1)", "note": "Its own record has further notes. HSE06's, DD-r²SCAN's and HISS's rest on an extended curve.", "HSE06": 0.0, "DD-r²SCAN": 0.04, "HISS": 0.04, "r²SCAN": 0.0}, {"member": "(+1/0)", "HSE06": 0.0, "DD-r²SCAN": 0.0, "HISS": 0.01, "r²SCAN": 0.03}], "agreement": {"margin": 0.03, "all methods": {"on_each_member's_sign": {"agree": 0, "disagree": 0}, "on_each_pair's_order": {"agree": 0, "disagree": 0}}, "DD-r²SCAN against HSE06": {"on_each_member's_sign": {"agree": 0, "disagree": 0}, "on_each_pair's_order": {"agree": 0, "disagree": 0}, "mean_difference": 0.02, "mean_absolute_difference_as_percent_of_the_mean_size": null, "mean_absolute_difference_in_changes_between_members_as_percent_of_their_mean_size": null}, "HISS against HSE06": {"on_each_member's_sign": {"agree": 0, "disagree": 0}, "on_each_pair's_order": {"agree": 0, "disagree": 0}, "mean_difference": 0.025, "mean_absolute_difference_as_percent_of_the_mean_size": null, "mean_absolute_difference_in_changes_between_members_as_percent_of_their_mean_size": null}, "r²SCAN against HSE06": {"on_each_member's_sign": {"agree": 0, "disagree": 0}, "on_each_pair's_order": {"agree": 0, "disagree": 0}, "mean_difference": 0.015, "mean_absolute_difference_as_percent_of_the_mean_size": null, "mean_absolute_difference_in_changes_between_members_as_percent_of_their_mean_size": null}}}, {"quantity": "the classical barrier to capturing a hole, in eV, where the level is in the gap and the curves give one under 2.5", "methods_and_checks": ["DFT, in supercells of 120 to 224 sites, with the screened hybrid HSE06, r²SCAN with 1/ε∞ of exact exchange (DD-r²SCAN), the middle-range hybrid HISS and plain r²SCAN. Each has its own band edges and its own curves, along the line between the two charges' minima. A small v is a vacancy. These missed their lab check: half of 16 in HSE06 were 0.12 to 2.3 eV where the measured activation energy is under 0.09, so a high one doesn't show that the real capture is slow."], "members": [{"member": "(+2/+1)", "note": "Its own record has further notes."}, {"member": "(+1/0)"}]}]}